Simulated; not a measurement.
{"material": "amorphous Ti₀.₇Hf₀.₃O₁.₇₁N₀.₁₉ on InGaP₂", "family": "amorphous insulators on silicon, germanium and other cubic channels", "design": {"channel": "InGaP2", "host": "Ti", "guest": "Hf", "share": 0.3, "nitrogen": 0.1}, "what": "one cell of amorphous Ti₀.₇Hf₀.₃O₁.₇₁N₀.₁₉", "formula": "Hf11Ti25N6O63", "method": "Quenched from the melt with the learned potential PET-MAD, which also gave the vibrations, and relaxed with its cell in r²SCAN (our DFT code). The gap with vibrations is from one snapshot, so its difference from the gap at rest is noisy. A gap is at Γ. It passes over one filled level for every 20 anions, and up to as many empty ones that are spread over fewer than ten atoms. The number of empty levels that are passed over is 1 in r²SCAN, 1 in HSE06, and in dielectric-dependent PBE0 1 at rest and 3 in the snapshot. So those four gaps may not all end on the same level. With 1 empty level passed over in each, and the same filled ones, the gaps would be 2.95, 4.00, 4.35 and 4.06 eV. Our DFT code is version 0.2.0, and VASP is version 6.6.1, in our patched build r10. PET-MAD gives forces in two ways, as the gradient of its energy and by a quicker direct prediction, which needn't agree with it. This cell was quenched with the gradient, and the glasses in the method's own check against measurements with the direct forces. The optical permittivity is from r²SCAN in VASP.", "check_against_measurements": {"summary": "This method failed its check, against internal photoemission from one group on 12 channels and photoemission from seven groups on silicon. Between channels, a change in the insulator's conduction edge over the channel's valence edge was 0.68 eV off (root mean square), where 0.5 was allowed and predicting no change gives 0.70. A change of insulator was 0.69 eV off for electrons, against 0.64, and 0.87 for holes, against 0.92. Without silica, both were about twice as far off as predicting no change. Against internal photoemission, the conduction edges of insulators other than silica lay 0.5 eV too low on silicon, on average, and 0.5 eV too high on germanium. Barriers for holes were 0.7 eV too high on average, and Al₂O₃'s and HfO₂'s on silicon 0.9 to 2.3 eV too high. Nine of the alloy channels weren't compared, SiGe among them. The channel's gap, which the barrier for electrons subtracts, is unchecked, as are the density, the permittivity and the bonds.", "properties": {}}, "caveats": ["By our own rule, a cell is partly crystallised if its cations' strongest Bragg peak is over half a perfect crystal's. Glassy ones have 0.15 to 0.4 of it, and some lie between.", "The hybrid's gaps of these glasses can miss those of real films by about 2 eV either way. Silica's is 9.9 eV against a measured 8.9 (Afanas'ev and Stesmans, 2000)."], "quench_ps": 14.7, "partly_crystallised": false, "density_g_cm3": 5.238, "optical_permittivity_zz": 4.948, "gap_ev": {"r2scan": 2.951, "hse06": 4.005, "dielectric_dependent_pbe0": 4.348, "dielectric_dependent_pbe0_with_vibrations": 4.262}, "cations": {"Hf": {"anions_around": 6.455, "median_bond_angstrom": 2.106}, "Ti": {"anions_around": 5.32, "median_bond_angstrom": 1.937}}, "largest_force_left_ev_angstrom": 0.031, "structure_from_learned_potential": {"lattice_angstrom": [[11.076, 0.0, 0.0], [0.0, 11.076, 0.0], [0.0, 0.0, 11.076]], "sites_fractional": [["O", 0.7832, 0.7646, 0.5944], ["O", 0.0149, 0.6519, 0.4737], ["O", 0.1195, 0.9421, 0.7948], ["O", 0.5533, 0.6603, 0.6874], ["O", 0.4159, 0.473, 0.6478], ["O", 0.7858, 0.5916, 0.4535], ["Ti", 0.6534, 0.35, 0.1516], ["Ti", 0.399, 0.6447, 0.2789], ["Ti", 0.3275, 0.2579, 0.1476], ["Hf", 0.8286, 0.1843, 0.6492], ["Hf", 0.3834, 0.8195, 0.9755], ["Hf", 0.2614, 0.3523, 0.8351], ["Ti", 0.1082, 0.037, 0.1663], ["N", 0.7616, 0.9078, 0.0889], ["O", 0.6101, 0.4778, 0.0512], ["O", 0.5904, 0.4855, 0.4812], ["Ti", 0.041, 0.373, 0.5661], ["N", 0.6949, 0.9393, 0.344], ["O", 0.7264, 0.2624, 0.044], ["Ti", 0.4177, 0.1186, 0.7914], ["O", 0.3638, 0.52, 0.4095], ["O", 0.9969, 0.4608, 0.1933], ["Ti", 0.6553, 0.6958, 0.8396], ["Hf", 0.4293, 0.5243, 0.0276], ["O", 0.042, 0.0654, 0.9685], ["O", 0.7439, 0.4827, 0.2398], ["O", 0.5634, 0.1091, 0.9155], ["O", 0.5999, 0.8747, 0.5462], ["O", 0.2496, 0.124, 0.0977], ["Ti", 0.1764, 0.7919, 0.7013], ["Ti", 0.6906, 0.6147, 0.1347], ["Ti", 0.8758, 0.7988, 0.0517], ["O", 0.0379, 0.7142, 0.7297], ["Ti", 0.6977, 0.2061, 0.884], ["O", 0.3153, 0.7674, 0.808], ["O", 0.7438, 0.6817, 0.9852], ["N", 0.3261, 0.6669, 0.0927], ["O", 0.5052, 0.6652, 0.9149], ["Ti", 0.2796, 0.4969, 0.5542], ["O", 0.8825, 0.4812, 0.954], ["O", 0.5296, 0.0865, 0.378], ["N", 0.2178, 0.887, 0.046], ["O", 0.6488, 0.1864, 0.7117], ["Ti", 0.0804, 0.3379, 0.2873], ["O", 0.2553, 0.1685, 0.8421], ["O", 0.3576, 0.3484, 0.0097], ["O", 0.9125, 0.847, 0.8939], ["Hf", 0.9287, 0.59, 0.3166], ["O", 0.9855, 0.9041, 0.1459], ["O", 0.6499, 0.8556, 0.8363], ["Hf", 0.4684, 0.367, 0.3589], ["O", 0.4379, 0.2882, 0.7808], ["O", 0.7639, 0.1138, 0.493], ["Ti", 0.1795, 0.7432, 0.1333], ["O", 0.3659, 0.9786, 0.8742], ["O", 0.9233, 0.4079, 0.4091], ["O", 0.3939, 0.0871, 0.6362], ["N", 0.929, 0.8957, 0.398], ["O", 0.6601, 0.3019, 0.3371], ["O", 0.5047, 0.2732, 0.1838], ["Ti", 0.7497, 0.4207, 0.43], ["O", 0.8817, 0.0091, 0.6759], ["O", 0.7755, 0.5995, 0.7541], ["O", 0.0645, 0.6572, 0.0303], ["O", 0.6636, 0.3936, 0.8199], ["O", 0.4306, 0.4833, 0.2117], ["Ti", 0.528, 0.9045, 0.4062], ["Ti", 0.3905, 0.1177, 0.4654], ["Ti", 0.6493, 0.9596, 0.9683], ["Ti", 0.028, 0.4975, 0.0265], ["O", 0.2074, 0.3631, 0.1932], ["O", 0.8309, 0.6971, 0.2007], ["Hf", 0.5641, 0.3509, 0.6577], ["Ti", 0.8399, 0.945, 0.2482], ["O", 0.4786, 0.2712, 0.5179], ["Hf", 0.9162, 0.644, 0.6265], ["O", 0.121, 0.4028, 0.9367], ["Hf", 0.1014, 0.8221, 0.3961], ["O", 0.5102, 0.7287, 0.3935], ["O", 0.183, 0.388, 0.6671], ["O", 0.7902, 0.0679, 0.8946], ["Hf", 0.6273, 0.6744, 0.5248], ["O", 0.1623, 0.8616, 0.5588], ["O", 0.8162, 0.1085, 0.2409], ["Ti", 0.3884, 0.6264, 0.7418], ["N", 0.2622, 0.6419, 0.626], ["O", 0.8592, 0.2725, 0.8051], ["O", 0.3709, 0.9579, 0.4369], ["O", 0.3388, 0.2333, 0.3414], ["O", 0.5203, 0.9043, 0.0503], ["O", 0.3358, 0.5202, 0.8628], ["Ti", 0.6925, 0.1191, 0.347], ["O", 0.7471, 0.3481, 0.5789], ["O", 0.1503, 0.3996, 0.4388], ["O", 0.9934, 0.2254, 0.5786], ["Ti", 0.95, 0.9901, 0.8449], ["Ti", 0.8231, 0.4403, 0.8088], ["Hf", 0.7978, 0.9274, 0.5174], ["O", 0.2719, 0.7439, 0.3031], ["O", 0.0623, 0.6975, 0.2595], ["O", 0.5539, 0.6762, 0.1793], ["O", 0.943, 0.4671, 0.6703], ["O", 0.0557, 0.1828, 0.2458], ["O", 0.1604, 0.9648, 0.2952], ["Ti", 0.2004, 0.0176, 0.9214]]}, "structure_after_r2scan": {"lattice_angstrom": [[11.021, 0.121, -0.344], [0.121, 11.093, 0.066], [-0.344, 0.066, 11.038]], "sites_fractional": [["O", 0.788, 0.7652, 0.5963], ["O", 0.0137, 0.6471, 0.4871], ["O", 0.1114, 0.9458, 0.7976], ["O", 0.5542, 0.6657, 0.6864], ["O", 0.4159, 0.482, 0.642], ["O", 0.778, 0.5976, 0.4471], ["Ti", 0.6416, 0.3476, 0.1532], ["Ti", 0.4087, 0.6432, 0.2719], ["Ti", 0.3321, 0.2552, 0.1301], ["Hf", 0.8307, 0.1897, 0.6491], ["Hf", 0.3828, 0.8182, 0.9762], ["Hf", 0.2616, 0.358, 0.8257], ["Ti", 0.1117, 0.035, 0.1607], ["N", 0.7603, 0.9006, 0.0931], ["O", 0.6149, 0.476, 0.044], ["O", 0.5851, 0.4908, 0.4851], ["Ti", 0.035, 0.3761, 0.564], ["N", 0.6849, 0.9476, 0.338], ["O", 0.7086, 0.2578, 0.0463], ["Ti", 0.4106, 0.1208, 0.7917], ["O", 0.3561, 0.5207, 0.3931], ["O", 0.0093, 0.4484, 0.2137], ["Ti", 0.6585, 0.6939, 0.8419], ["Hf", 0.4343, 0.5245, 0.0203], ["O", 0.0403, 0.0619, 0.9753], ["O", 0.7461, 0.4703, 0.241], ["O", 0.5604, 0.1057, 0.9056], ["O", 0.6016, 0.8808, 0.5448], ["O", 0.2536, 0.119, 0.0878], ["Ti", 0.1737, 0.7968, 0.6997], ["Ti", 0.698, 0.6065, 0.1365], ["Ti", 0.8794, 0.7941, 0.0644], ["O", 0.0428, 0.7154, 0.738], ["Ti", 0.7, 0.2046, 0.8822], ["O", 0.3166, 0.7711, 0.8034], ["O", 0.7492, 0.6751, 0.9893], ["N", 0.3308, 0.6619, 0.0906], ["O", 0.5068, 0.6658, 0.9133], ["Ti", 0.2764, 0.5066, 0.5437], ["O", 0.8943, 0.4658, 0.9702], ["O", 0.5171, 0.0951, 0.391], ["N", 0.2182, 0.8835, 0.0474], ["O", 0.6516, 0.1871, 0.7103], ["Ti", 0.1244, 0.3282, 0.2793], ["O", 0.2515, 0.1731, 0.8382], ["O", 0.3701, 0.3466, 0.9981], ["O", 0.9157, 0.8404, 0.9068], ["Hf", 0.9424, 0.5796, 0.3262], ["O", 0.9848, 0.9032, 0.1566], ["O", 0.6499, 0.8541, 0.8361], ["Hf", 0.4592, 0.3639, 0.3567], ["O", 0.4364, 0.2862, 0.7718], ["O", 0.7596, 0.1167, 0.4925], ["Ti", 0.1868, 0.7394, 0.1376], ["O", 0.3594, 0.9791, 0.8768], ["O", 0.9129, 0.4153, 0.4323], ["O", 0.3834, 0.0871, 0.633], ["N", 0.9221, 0.9022, 0.4007], ["O", 0.6468, 0.307, 0.3428], ["O", 0.4997, 0.2509, 0.187], ["Ti", 0.741, 0.4296, 0.4303], ["O", 0.8748, 0.0097, 0.682], ["O", 0.7806, 0.5977, 0.7609], ["O", 0.0715, 0.6382, 0.0452], ["O", 0.6686, 0.3934, 0.8183], ["O", 0.452, 0.4731, 0.2051], ["Ti", 0.523, 0.9108, 0.4036], ["Ti", 0.3756, 0.1167, 0.4677], ["Ti", 0.6459, 0.9574, 0.966], ["Ti", 0.0502, 0.4781, 0.042], ["O", 0.2048, 0.3746, 0.1482], ["O", 0.8403, 0.6843, 0.205], ["Hf", 0.5638, 0.3525, 0.6547], ["Ti", 0.8332, 0.9571, 0.2489], ["O", 0.4594, 0.2765, 0.5183], ["Hf", 0.9197, 0.6399, 0.6368], ["O", 0.1231, 0.4066, 0.9185], ["Hf", 0.0931, 0.8319, 0.394], ["O", 0.5136, 0.7347, 0.3892], ["O", 0.1871, 0.402, 0.6565], ["O", 0.7893, 0.0627, 0.9048], ["Hf", 0.6296, 0.6774, 0.5258], ["O", 0.1533, 0.8746, 0.5595], ["O", 0.8046, 0.119, 0.2451], ["Ti", 0.3925, 0.6308, 0.7364], ["N", 0.2608, 0.6522, 0.6155], ["O", 0.8606, 0.2641, 0.8143], ["O", 0.3641, 0.9587, 0.4354], ["O", 0.3107, 0.2485, 0.324], ["O", 0.5215, 0.9044, 0.049], ["O", 0.3382, 0.5236, 0.8536], ["Ti", 0.6785, 0.1226, 0.3454], ["O", 0.7419, 0.3479, 0.58], ["O", 0.1456, 0.4041, 0.4341], ["O", 0.9977, 0.2276, 0.5905], ["Ti", 0.944, 0.9839, 0.8529], ["Ti", 0.8325, 0.4362, 0.8196], ["Hf", 0.7945, 0.9306, 0.5212], ["O", 0.2873, 0.7493, 0.2922], ["O", 0.0738, 0.6928, 0.2738], ["O", 0.5618, 0.6709, 0.1784], ["O", 0.9461, 0.461, 0.6828], ["O", 0.0682, 0.1824, 0.2333], ["O", 0.1629, 0.9671, 0.299], ["Ti", 0.2, 0.023, 0.9212]]}, "run_times": ["r²SCAN and HSE06 on the channel's crystal in our DFT code (8 atoms): 85 s on 16 vCPUs (Intel Xeon).", "melt and quench of the insulator on the channel with PET-MAD, 10 runs (233 atoms): 1,089 to 1,307 s each on 16 vCPUs (AMD EPYC).", "r²SCAN relaxation of the stack in our DFT code, 10 runs (233 atoms): 223 to 897 s each on 16 vCPUs (AMD EPYC, Intel Xeon).", "melt, quench and vibrations of the glass with PET-MAD, on its energy's gradient, 6 runs (105 atoms): 2,500 to 2,729 s each on 4 vCPUs (Intel Xeon).", "r²SCAN relaxation of the glass in our DFT code, 6 runs (105 atoms): 163 to 326 s each on 16 vCPUs (AMD EPYC).", "levels of the glass in our DFT code, once with HSE06 and twice with dielectric-dependent PBE0, 6 runs (105 atoms): 352 to 493 s each on 16 vCPUs (AMD EPYC)."]}